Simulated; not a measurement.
{"formula": "Sc2GeO5", "space_group": "C2/c", "property": "phonon spectrum", "method": {"name": "harmonic phonons by finite displacements in r²SCAN", "program": "Our DFT code for the forces and phonopy 4.13 for the interpolation, with our own scripts for the force constants and sums", "known_error": "In our tests of r²SCAN, 11 of 136 crystals with a measured structure had an imaginary mode, and in 7 crystals whose lowest mode was at 20i to 73i cm⁻¹, VASP's lay within 9 cm⁻¹ of it."}, "notes": ["The force constants are from frozen waves at 6 distinct wavevectors, on a superlattice that is at least 13 Å across.", "The LO–TO splitting is from Born charges and ε∞ found by perturbation theory in our DFT code with r²SCAN.", "The optical frequencies at Γ are without the shift of the longitudinal modes.", "The zone's boundary is listed only where a wave doubles the cell.", "The dispersion's lines are in the reciprocal axes of the conventional cell, and run from Γ up to the wave that doubles the primitive cell. A point with * is interpolated, which is least sure for the lowest branches, and can make a real mode imaginary. At ζ = 0 the longitudinal modes have their shift for that direction. A mode with * that lies below the lowest calculated one may be the interpolation's own error. Only the lowest and the highest modes are listed, and … stands for the rest.", "A negative frequency is an imaginary one.", "Wavevectors q are in the reciprocal axes of the conventional cell.", "The remaining notes are on the crystal's structure and ground state.", "A crystal with this formula and space group has been made, but this one began from another, predicted structure, and needn't have the same arrangement of atoms.", "The gap in r²SCAN is typically 20 to 30% too narrow, by our tests."], "caution": "Some of these results are doubtful; see the notes after them.", "structure": {"cell": {"a": 13.959, "b": 6.533, "c": 10.139, "beta": 120.41}, "sites": [["Sc", "8f", 0.0476, 0.2521, -0.0041], ["Sc", "8f", 0.1384, 0.3808, 0.3477], ["Ge", "8f", 0.1824, 0.1022, 0.8117], ["O", "8f", 0.0108, 0.4025, 0.3894], ["O", "8f", 0.0748, 0.0344, 0.6302], ["O", "8f", 0.131, 0.3058, 0.8701], ["O", "8f", 0.1981, 0.3346, 0.1933], ["O", "8f", 0.2028, 0.0902, 0.4412]], "relaxed_in": "r²SCAN", "starting_structure": "a calculated one from the Alexandria database"}, "values": {"has_imaginary_modes": true, "most_imaginary_frequency_cm-1": -18, "most_imaginary_at": "q = (1/2, 1/2, 0)", "highest_frequency_cm-1": 870, "optical_frequencies_at_gamma_cm-1": [67, 88, 102, 109, 117, 121, 121, 135, 143, 151, 152, 153, 156, 167, 171, 174, 179, 184, 185, 196, 208, 209, 213, 215, 218, 222, 225, 230, 235, 237, 250, 256, 259, 270, 275, 278, 284, 293, 295, 312, 318, 319, 325, 329, 338, 343, 343, 344, 351, 372, 374, 378, 385, 393, 401, 412, 412, 413, 418, 425, 436, 442, 447, 456, 464, 473, 473, 475, 484, 492, 525, 531, 556, 597, 615, 652, 655, 729, 738, 744, 767, 773, 775, 782, 786, 810, 819, 822, 830, 832, 849, 853, 855], "highest_longitudinal_frequency_at_gamma_cm-1": 870, "frequencies_at_zone_boundary_cm-1": {"q = (1/2, 1/2, 0)": [-18, 49, 65, 89, 104, 113, 114, 124, 135, 140, 144, 145, 151, 157, 161, 163, 173, 180, 180, 186, 189, 196, 199, 204, 208, 214, 217, 218, 225, 233, 236, 241, 244, 255, 267, 268, 273, 280, 280, 286, 290, 294, 295, 304, 310, 320, 320, 333, 338, 352, 352, 357, 367, 371, 382, 391, 394, 400, 409, 420, 420, 425, 426, 428, 436, 438, 446, 468, 475, 486, 492, 495, 511, 521, 542, 568, 604, 631, 658, 672, 734, 735, 763, 766, 778, 781, 783, 804, 824, 830, 831, 842, 844, 848, 852, 855], "q = (1/2, 1/2, 1/2)": [25, 32, 95, 99, 106, 113, 118, 125, 127, 138, 140, 152, 152, 154, 162, 166, 175, 178, 179, 189, 192, 196, 198, 205, 206, 212, 215, 218, 219, 242, 247, 250, 253, 255, 261, 263, 268, 270, 273, 279, 280, 290, 300, 304, 314, 317, 319, 331, 340, 343, 344, 355, 373, 379, 381, 385, 401, 411, 412, 417, 418, 419, 421, 422, 440, 440, 464, 465, 469, 486, 488, 495, 512, 524, 546, 560, 613, 643, 652, 661, 734, 735, 759, 766, 779, 787, 788, 796, 824, 831, 833, 838, 842, 845, 851, 864], "q = (1, 0, 1/2)": [63, 63, 73, 73, 104, 104, 112, 112, 116, 116, 134, 134, 146, 146, 160, 160, 165, 165, 173, 173, 189, 189, 198, 198, 208, 208, 219, 219, 224, 224, 232, 232, 236, 236, 263, 263, 270, 270, 280, 280, 306, 306, 310, 310, 319, 319, 341, 341, 353, 353, 362, 362, 365, 365, 376, 376, 398, 398, 409, 409, 413, 413, 433, 433, 451, 451, 460, 460, 478, 478, 491, 491, 504, 504, 523, 523, 654, 654, 674, 674, 736, 736, 749, 749, 775, 775, 789, 789, 825, 825, 840, 840, 849, 849, 857, 857], "q = (0, 0, 1/2)": [67, 67, 71, 71, 103, 103, 115, 115, 127, 127, 131, 131, 138, 138, 151, 151, 167, 167, 188, 188, 191, 191, 206, 206, 211, 211, 221, 221, 231, 231, 233, 233, 242, 242, 258, 258, 267, 267, 285, 285, 288, 288, 311, 311, 316, 316, 328, 328, 344, 344, 356, 356, 371, 371, 382, 382, 403, 403, 419, 419, 423, 423, 434, 434, 465, 465, 469, 469, 470, 470, 478, 478, 519, 519, 552, 552, 622, 622, 651, 651, 741, 741, 774, 774, 775, 775, 791, 791, 818, 818, 830, 830, 845, 845, 852, 852], "q = (1, 0, 0)": [73, 76, 86, 86, 90, 105, 110, 113, 118, 118, 120, 126, 148, 150, 150, 152, 163, 176, 177, 180, 183, 189, 197, 205, 205, 206, 211, 215, 217, 220, 239, 242, 244, 248, 252, 268, 270, 278, 286, 288, 300, 306, 312, 314, 314, 328, 334, 339, 353, 358, 359, 360, 361, 363, 377, 378, 382, 406, 407, 410, 416, 420, 430, 442, 443, 458, 458, 473, 476, 478, 485, 496, 503, 511, 516, 520, 644, 651, 656, 676, 739, 746, 748, 765, 783, 784, 785, 800, 802, 827, 828, 834, 840, 849, 859, 865]}, "dispersion_cm-1": {"(ζ, 0, 0)": {"ζ = 0": [0, 0, 0, 84, 88, 102, 111, 117, 121, 121, 135, 143, 152, 152, 153, 156, 167, "…", 832, 849, 853, 855, 856], "ζ = 1/2*": [52, 53, 74, 89, 96, 100, 108, 112, 119, 129, 129, 134, 139, 141, 145, "…", 830, 845, 851, 856, 861], "ζ = 1": [73, 76, 86, 86, 90, 105, 110, 113, 118, 119, 120, 126, 148, 150, 150, "…", 834, 840, 849, 859, 865]}, "(0, ζ, 0)": {"ζ = 0": [0, 0, 0, 67, 88, 102, 109, 117, 121, 129, 135, 149, 151, 153, 154, 156, 167, "…", 832, 849, 849, 853, 855], "ζ = 5/12*": [-25, 46, 69, 85, 89, 101, 127, 127, 137, 138, 142, 149, 153, 158, 159, "…", 835, 842, 850, 852, 860], "ζ = 1/2*": [-20, 51, 69, 96, 97, 101, 124, 128, 135, 138, 140, 143, 153, 155, 158, "…", 836, 842, 849, 850, 861], "ζ = 1": [73, 76, 86, 86, 90, 105, 110, 113, 118, 119, 120, 126, 148, 150, 150, "…", 834, 840, 849, 859, 865]}, "(0, 0, ζ)": {"ζ = 0": [0, 0, 0, 88, 91, 102, 110, 117, 121, 121, 135, 143, 152, 153, 156, 158, 167, "…", 830, 832, 849, 853, 855], "ζ = 1/4*": [36, 38, 61, 84, 89, 107, 113, 115, 119, 125, 133, 136, 141, 152, 154, "…", 830, 838, 848, 853, 854], "ζ = 1/2": [67, 67, 71, 71, 103, 103, 115, 115, 127, 127, 131, 131, 138, 138, 151, 151, 167, 167, 188, 188, 191, 191, 206, 206, 211, 211, 221, 221, 231, 231, "…", 791, 791, 818, 818, 830, 830, 845, 845, 852, 852]}}, "density_of_states": {"bin_width_cm-1": 50, "percent_of_modes": [1, 4, 9, 10, 11, 9, 8, 7, 9, 7, 4, 1, 2, 2, 2, 6, 6, 2], "percent_imaginary": 0.1}, "mean_frequency_cm-1": null, "zero_point_energy_meV_per_atom": null, "vibrational_entropy_J_per_K_mol_atoms": null, "isochoric_heat_capacity_J_per_K_mol_atoms": null}, "ground_state": {"method": "r²SCAN", "program": "our DFT code", "energy_above_hull_meV_per_atom": 44, "magnetic_order": "none"}, "notes_on_the_results": {"notes": ["There are imaginary modes at 1 of the 6 wavevectors that were calculated. The lowest calculated mode is 18i cm⁻¹ at q = (1/2, 1/2, 0). It has 61% of its kinetic energy on Sc and 32% on O, and moves the atoms mostly along b. Sc moves furthest. So the crystal would probably distort at 0 K, unless zero-point motion prevents it. Heat can make such a structure stable, which harmonic phonons can't show.", "The sums over the modes don't count as values, since they need every mode to be real. With every imaginary mode taken as a real one of the same size, the sums over the zone give a mean frequency of 388 cm⁻¹, a zero-point energy of 72.2 meV per atom, and at 298 K an entropy of 18.3 and a heat capacity of 18.4 J/(K·mol of atoms). The lowest gap in the spectrum runs from 572 to 597 cm⁻¹.", "The remaining notes are on the crystal's structure and ground state.", "The crystal lies 44 meV per atom above another structure of this formula, one from the Materials Project in space group C2/c too but with its atoms arranged differently."]}, "run_times": {"this_property": ["Our DFT code, r²SCAN single point (32 atoms, 32 k-points): 25 s on 4 vCPUs (AMD EPYC).", "Our DFT code, r²SCAN single point, 216 runs: from 7 s (32 atoms, 32 k-points) to 36 s (64 atoms, 16 k-points) on 16 vCPUs, summing to 76 min.", "Our DFT code, r²SCAN DFPT permittivity and Born charges with their ground state (32 atoms, 30 k-points, further k-points of its own for the field's response): 24 s on 16 vCPUs (AMD EPYC).", "phonopy, phonon spectrum and thermal properties from given force constants (32 atoms): 17 s on 4 vCPUs (AMD EPYC).", "phonopy, phonon density of states from given force constants (32 atoms): 7 s on 4 vCPUs (AMD EPYC).", "phonopy, phonon dispersion from given force constants (32 atoms): 2 s on 4 vCPUs (AMD EPYC).", "Together these used 20 vCPU-hours."]}}